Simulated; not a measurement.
{"formula": "Zn2Te3O8", "space_group": "C2/c", "property": "point defect", "of": {"defect": "Te on Zn's site"}, "method": {"name": "DD-RSH-CAM supercell at one k-point, with the atoms held where r²SCAN left them after a search in PBEsol, and corrected for its size", "program": "VASP 6.6.1, with our DFT code for the band gap and the permittivities, and pydefect 0.10.1 for the correction", "known_error": "This sort of defect wasn't checked systematically, but donors' levels deeper than 0.1 eV were 0.4 eV from measured ones on average, and anion vacancies' 0.2 eV."}, "notes": ["Charges from +4 to −4 were calculated, in a supercell of 78 atoms whose images lie 10.0 Å apart. There, at one mean-value k-point, away from Γ, VASP relaxed 38 defect structures with PBEsol, and then, with r²SCAN, the best at each charge that the defect held. A relaxation stops, often at its first step in the second functional, once it is predicted to gain under 4 meV more in the first or 8 meV in the second, and that gain is counted. One that runs out of steps may have up to 50 meV left. The size correction (after Kumagai and Oba) uses a static permittivity of 10 to 29 by axis.", "Only the nearest neighbours are listed, so longer bonds may be left out.", "In our tests on nine oxides of Zn, Cd or main-group metals, DD-RSH-CAM's gap was always wider than the measured one, by 0.7 eV on average. So this gap may be too wide, and levels may lie nearer one edge or both than is given.", "The remaining notes are on the crystal's structure and ground state.", "The gap in r²SCAN is typically 20 to 30% too narrow, by our tests."], "caution": "Some of these results are doubtful; see the notes after them.", "structure": {"cell": {"a": 12.696, "b": 5.192, "c": 11.833, "beta": 99.71}, "sites": [["Zn", "8f", 0.2275, 0.2197, 0.3427], ["Te", "4e", 0, 0.8664, 0.25], ["Te", "8f", 0.1368, 0.2035, 0.0534], ["O", "8f", 0.0815, 0.0908, 0.3545], ["O", "8f", 0.1133, 0.1037, 0.6411], ["O", "8f", 0.1971, 0.388, 0.1863], ["O", "8f", 0.2355, 0.5179, 0.4624]], "relaxed_in": "r²SCAN", "starting_structure": "a measured one from the Crystallography Open Database"}, "values": {"host_band_gap_eV": 5.89, "stable_charges": null, "transition_levels": [{"charges": "+4/+2", "above_valence_band_eV": null, "below_conduction_band_eV": null}, {"charges": "+2/0", "above_valence_band_eV": 3.45, "below_conduction_band_eV": 2.44}, {"charges": "0/-2", "above_valence_band_eV": 3.59, "below_conduction_band_eV": 2.3}, {"charges": "-2/-4", "above_valence_band_eV": null, "below_conduction_band_eV": null}]}, "ground_state": {"method": "r²SCAN", "program": "our DFT code", "energy_above_hull_meV_per_atom": 0, "magnetic_order": "none"}, "notes_on_the_results": {"notes": ["VASP then ran DD-RSH-CAM on nine of the defect's structures and on the perfect cell, with the atoms held. Those are the states that were stable in r²SCAN or might become so, and the hybrid hasn't tested any other charge. The valence-band top is the perfect cell's highest level, moved by r²SCAN's step from its k-point to the true top, and the gap of 5.9 eV is DD-RSH-CAM's by our DFT code. These values leave out spin–orbit coupling, which narrows the ground state's gap by 0.03 eV. DD-RSH-CAM's share of exact exchange falls from 100% at short range to 25% at long range, which is the inverse of the crystal's electronic permittivity, and is half way between at 0.4 Å.", "The study in r²SCAN has these doubts. At a charge of +4, but for the move of the valence-band top to HSE06's, holes are bound hardly more deeply than in the perfect crystal, if at all, and may lie on the host. So that charge isn't counted. At a charge of −4, but for the move of the conduction-band bottom to HSE06's, electrons are bound hardly more deeply than in the perfect crystal, if at all, and may lie on the host. So that charge isn't counted. Whether a charge more positive than +2 is stable isn't known, since that turns on an energy that this method can't give. Whether a charge more negative than −2 is stable isn't known, since that turns on an energy that this method can't give. The hybrid ran only on its structures, so a level beside a charge of +4 and −4 isn't settled here either.", "As the Fermi level rises through the gap, the defect's charge seems to go from +4 to +2, then 0, then −2, then −4. (+4/+2) isn't settled, and came out 2.18 eV above the valence-band top and 3.71 eV below the conduction-band bottom. It takes more than one electron at once (negative U), and there the charge +3 lies 0.56 eV higher. (+2/0) lies 3.45 eV above the valence-band top and 2.44 eV below the conduction-band bottom. It takes more than one electron at once (negative U), and there the charge +1 lies 0.69 eV higher. (0/−2) lies 3.59 eV above the valence-band top and 2.30 eV below the conduction-band bottom. It takes more than one electron at once (negative U), and there the charge −1 lies 0.19 eV higher. (−2/−4) isn't settled, and came out 4.91 eV above the valence-band top and 0.98 eV below the conduction-band bottom. It takes more than one electron at once (negative U), and there the charge −3 lies 0.42 eV higher.", "Counting from the valence-band top, the study from r²SCAN's energies, in HSE06's gap of 4.8 eV, has (+4/+2) at 1.34 eV; (+2/0) at 2.55 eV; (0/−2) at 2.85 eV; (−2/−4) at 3.94 eV. That puts (+4/+2) 3.41 eV, (+2/0) 2.20 eV, (0/−2) 1.90 eV and (−2/−4) 0.81 eV below HSE06's conduction-band bottom. Not all of that study's levels are settled.", "At a charge of +4, it has 6 O at 1.90 to 2.06 Å, where Zn had 5 O at 2.00 to 2.20 Å. At a charge of +2, it has 4 O at 1.96 to 2.17 Å, where Zn had 5 O at 2.00 to 2.20 Å (of which 1 O is now 2.44 Å away). At a charge of 0, it has 2 O at 1.89 to 1.99 Å, where Zn had 5 O at 2.00 to 2.20 Å (of which 3 O are now 2.42 to 2.96 Å away), and lies 0.8 Å off the site, and one O atom has moved 1.6 Å off its site. At a charge of −2, it has 1 O at 1.97 Å, where Zn had 5 O at 2.00 to 2.20 Å (of which 4 O are now 2.56 to 3.38 Å away), and lies 1.2 Å off the site, and one O atom has moved 1.8 Å off its site. At a charge of −4, it has 2 O at 1.95 to 2.08 Å, where Zn had 5 O at 2.00 to 2.20 Å (of which 3 O are now 2.76 to 3.51 Å away), and lies 1.2 Å off the site, and one O atom has moved 1.8 Å off its site.", "At a charge of 0, DD-RSH-CAM leaves a force of 1.6 eV/Å, net of any in the perfect cell, on an atom, so that state might gain up to some tenths of an eV by relaxing."]}, "run_times": {"this_property": ["Our DFT code, r²SCAN DFPT permittivity and Born charges with their ground state (26 atoms, 24 k-points, further k-points of its own for the field's response): 16 s on 16 vCPUs (AMD EPYC).", "Our DFT code, RPA@r²SCAN dielectric matrix at one q-point with its ground state (26 atoms, 3 k-points, 1,604 empty bands, 150 eV screening cutoff): 45 s on 16 vCPUs (AMD EPYC).", "Our DFT code, DD-RSH-CAM single point (26 atoms, 16 k-points): 84 s on 16 vCPUs (AMD EPYC).", "Our DFT code, DD-RSH-CAM's screened stand-in single point with band energies (26 atoms, 16 k-points, bands at 4 k-points): 2.7 min on 16 vCPUs (AMD EPYC).", "Our DFT code, r²SCAN single point (26 atoms, 24 k-points): 10 s on 4 vCPUs (AMD EPYC 9R45).", "Our DFT code, HSE06 single point with band energies (26 atoms, 16 k-points, bands at 4 k-points): 2.2 min on 16 vCPUs (AMD EPYC).", "Our DFT code, r²SCAN single point with band energies (26 atoms, 60 k-points, bands at 4 k-points): 21 s on 4 vCPUs (Intel Xeon 6975P-C).", "Our DFT code, r²SCAN DFPT Γ-point phonons, permittivity and Born charges with their ground state (26 atoms, 24 k-points, further k-points of its own for the field's response): 78 s on 16 vCPUs (Intel Xeon).", "pydefect, finite-size charge corrections, 49 runs: 2 to 4 s each on 4 vCPUs (AMD EPYC), summing to 2.4 min.", "Its runs, timed or not, include those on the perfect crystal, and the semilocal search for the defect's structures."]}}